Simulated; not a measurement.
{"formula": "Dy2SiO4Se", "space_group": "Pbcm", "property": "Bader charges", "method": {"name": "r²SCAN, with Bader's analysis of the density", "program": "our DFT code", "known_error": "In our tests on ten compounds of lanthanides with 4f in the core, our DFT code's charge on the lanthanide was 0.03 to 0.08 e higher than VASP's, and no other element's differed by more."}, "notes": ["A Bader charge is not an oxidation state: in a salt it's usually smaller, and in an alloy it also counts how the atoms share the space.", "Our own script averages the atoms' charges, and gives any maximum of the density on a bond between two like atoms of a non-metal or metalloid to those atoms.", "The remaining notes are on the crystal's structure and ground state.", "Dy is calculated as trivalent, with its 4f electrons held in the core, so their moment and levels are left out. Its PAW file is pslibrary's, regenerated with an added f projector that was set by agreement with VASP.", "The gap in r²SCAN is usually too narrow, but the 4f levels that are left out, above all Pr's and Tb's, can really lie inside a wide gap, and make the real one narrower still."], "values": {"mean_charges_e": {"Dy": 2.17, "Si": 3.3, "O": -1.59, "Se": -1.27}, "mean_basin_volumes_Å3": {"Dy": 13.8, "Si": 2.7, "O": 12.9, "Se": 29.7}}, "structure": {"cell": {"a": 5.998, "b": 6.927, "c": 10.76}, "sites": [["Dy", "4c", 0.1079, 0.25, 0], ["Dy", "4d", 0.3687, 0.5292, 0.25], ["Si", "4c", 0.6124, 0.25, 0], ["O", "8e", 0.2245, 0.5691, 0.032], ["O", "8e", 0.4458, 0.2398, 0.6204], ["Se", "4d", 0.076, 0.8752, 0.25]], "relaxed_in": "r²SCAN", "starting_structure": "a calculated one from the Materials Project"}, "ground_state": {"method": "r²SCAN", "program": "our DFT code", "energy_above_hull_meV_per_atom": 0, "magnetic_order_without_4f_moments": "none"}, "run_times": {"this_property": ["Our DFT code, r²SCAN single point with Bader charges (32 atoms, 90 k-points): 24 s on 16 vCPUs (AMD EPYC)."]}}